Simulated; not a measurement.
{"formula": "Nb2MoPd", "space_group": "P4/mmm", "property": "electric field gradients and quadrupole couplings", "method": {"name": "r²SCAN", "program": "our DFT code", "known_error": "In our tests on 74 crystals, 83 quadrupole couplings of various elements lay typically 10% from the measured ones, and within 25% four times in five, though small ones can be far off."}, "notes": ["The gradients are for atoms at rest. Vzz is the tensor's principal value of largest size. A coupling is the size of eQVzz/h, for the isotope's tabulated quadrupole moment Q (Stone, IAEA, INDC(NDS)-0833, 2021).", "The gradient at Pd is what is left of large parts that cancel. In our repeats of gradients over 0.3 × 10²¹ V/m² that passed our other checks, our DFT code's and VASP's sizes differed by over a quarter at 3 of 36 sites of Pd and 12 of 55 of Pt."], "caution": "Some of these results are doubtful; see the notes after them.", "values": {"sites": {"Nb": {"Vzz_1e21_V_per_m2": 2.97, "asymmetry": 0.0, "Vzz_axis": "along c (towards a neighbouring Nb)", "isotope": "93Nb", "quadrupole_coupling_size_MHz": 23.0, "highest_NQR_line_MHz": 3.84}, "Mo": {"Vzz_1e21_V_per_m2": 4.48, "asymmetry": 0.0, "isotope": "95Mo", "quadrupole_coupling_size_MHz": 2.38, "highest_NQR_line_MHz": 0.715}, "Pd": {"Vzz_1e21_V_per_m2": -5.07, "asymmetry": 0.0, "isotope": "105Pd", "quadrupole_coupling_size_MHz": 81.0, "highest_NQR_line_MHz": 24.3}}}, "structure": {"cell": {"a": 3.255, "c": 6.292}, "sites": [["Nb", "2g", 0, 0, 0.2376], ["Mo", "1c", 0.5, 0.5, 0], ["Pd", "1d", 0.5, 0.5, 0.5]], "relaxed_in": "r²SCAN", "starting_structure": "a calculated one from the Alexandria database"}, "ground_state": {"method": "r²SCAN", "program": "our DFT code", "energy_above_hull_meV_per_atom": 85, "magnetic_order": "none"}, "notes_on_the_results": {"notes": ["By Löwdin's projections, Nb's d orbitals hold 4.20 electrons, and dxy + dx²−y² − (dxz + dyz)/2 − dz² is +0.01, with z along the axis of Vzz. These counts move charge from anions to cations, so they compare only between sites with like neighbours, and to about 0.03 electron. A positive imbalance makes Vzz more positive, but uneven p orbitals, which aren't counted, often outweigh it.", "At Mo and Pd, a coarser mesh of k-points may change the gradient by up to a quarter, or by 0.04 × 10²¹ V/m² where it is small."]}, "run_times": {"this_property": ["Our DFT code, r²SCAN single point with electric field gradients (4 atoms, 14,976 k-points): 14 s on 16 vCPUs (AMD EPYC).", "Our DFT code, r²SCAN single point with electric field gradients (4 atoms, 5,832 k-points): 31 s on 4 vCPUs (AMD EPYC).", "Our DFT code, r²SCAN single point (4 atoms, 3,150 k-points): 14 s on 4 vCPUs (AMD EPYC).", "Together these used 6.7 vCPU-minutes."]}}